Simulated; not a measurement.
{"formula": "AcCl3", "space_group": "P6_3/m", "property": "effective masses", "method": {"name": "r²SCAN+rVV10 without spin–orbit coupling or phonons, as the bare bands' conductivity masses, averaged over each edge's carriers at 300 K", "program": "The DFT code and BoltzTraP2 26.3.1", "known_error": "In our tests against HSE06 with spin–orbit coupling, r²SCAN's mean masses were 8% off for the electrons of 12 semiconductors and 13% off for the holes of nine, which were mostly too light."}, "notes": ["A carrier's mass is the harmonic mean over directions.", "The distance to the next band is the least at one k-point, among the states within 0.1 eV of the edge.", "Spin–orbit coupling on its heavy atoms can change the masses markedly.", "The remaining notes are on the crystal's structure and ground state.", "The gap of a halide in r²SCAN+rVV10 is typically 25 to 35% too narrow, by our tests."], "caution": "Some of these results are doubtful; see the notes after them.", "structure": {"cell": {"a": 7.615, "c": 4.553}, "sites": [["Ac", "2c", "1/3", "2/3", 0.25], ["Cl", "6h", 0.3861, 0.0867, 0.25]], "relaxed_in": "r²SCAN+rVV10", "starting_structure": "a measured one from the Crystallography Open Database"}, "values": {"electron_mass_mₑ": 0.86, "electron_masses_by_direction_mₑ": {"in the ab plane": 0.79, "along c": 1.1}, "electron_density_of_states_mass_mₑ": 0.85, "effective_density_of_conduction_states_at_300_K_per_cm3": 2e+19, "conduction_bottom_at": "Γ", "distance_to_the_next_conduction_band_eV": 0.58, "hole_mass_mₑ": 2.7, "hole_masses_by_direction_mₑ": {"in the ab plane": 3.5, "along c": 1.8}, "hole_density_of_states_mass_mₑ": 6.5, "effective_density_of_valence_states_at_300_K_per_cm3": 4.2e+20, "valence_top_at": "M", "distance_to_the_next_valence_band_eV": 0.0}, "ground_state": {"method": "r²SCAN+rVV10", "program": "dft", "energy_above_hull_meV_per_atom": 0, "magnetic_order": "none"}, "notes_on_the_results": {"notes": ["With spin–orbit coupling the valence top is at Γ, so the holes' masses may differ from these.", "The remaining notes are on the crystal's structure and ground state.", "Learned potentials relaxed some other structures of this formula and put them higher, and DFT didn't calculate them, so one may still be lower."]}, "run_times": {"this_property": ["r²SCAN+rVV10 single point with band energies, 2 runs (8 atoms, 45 k-points): 12 s (bands at 40 k-points) and 14 s (bands at 75 k-points) on 4 vCPUs (AMD EPYC).", "r²SCAN+rVV10 single point with band energies, 4 runs (8 atoms, 45 k-points): from 12 s (bands at 198 k-points) to 15 s (bands at 320 k-points) on 16 vCPUs (AMD EPYC), summing to 54 s.", "BoltzTraP2, band interpolation and Boltzmann transport (8 atoms, 5 bands, 541 irreducible k-points): 21 s on 4 vCPUs (Intel Xeon).", "Together these used 18 vCPU-minutes."]}}